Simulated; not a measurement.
{"formula": "LiReO2F4", "space_group": "P-42_1m", "property": "spin–orbit splittings at the band edges", "method": {"name": "r²SCAN with spin–orbit coupling", "program": "dft", "known_error": "In our tests on 11 semiconductors with no atom heavier than tellurium, r²SCAN's split-off energies were typically 5% under the measured ones (in Carrier and Wei, arXiv:cond-mat/0403409), while its gaps are usually too narrow, and its spin splittings have had only one test against measurement (Sakano et al., arXiv:1205.3005)."}, "notes": ["The bands, and so the gap, were made self-consistent with spin–orbit coupling, with no atom moved.", "Coordinates of k are in the reciprocal axes of the conventional cell.", "The remaining notes are on the crystal's structure and ground state.", "The gap of a halide in r²SCAN+rVV10 is typically 25 to 35% too narrow, by our tests.", "With spin–orbit coupling a gap in r²SCAN+rVV10 is usually too narrow, so it needn't be nearer the real one than the gap without."], "values": {"r²SCAN_gap_without_the_coupling_eV": 3.78, "r²SCAN_gap_with_the_coupling_eV": 3.65, "valence_top_at": "A", "conduction_bottom_at": "near k = (0.38, 0.38, 0.5)", "valence_spin_splitting_meV": 0, "conduction_spin_splitting_meV": 45}, "structure": {"cell": {"a": 4.644, "c": 8.763}, "sites": [["Li", "2c", 0, 0.5, 0.0801], ["Re", "2c", 0, 0.5, 0.7219], ["O", "4e", 0.2, 0.7, 0.6023], ["F", "4e", 0.1885, 0.6885, 0.9047], ["F", "4e", 0.2195, 0.7195, 0.2402]], "relaxed_in": "r²SCAN+rVV10", "starting_structure": "a measured one from the Crystallography Open Database"}, "ground_state": {"method": "r²SCAN+rVV10", "program": "dft", "energy_above_hull_meV_per_atom": 0, "magnetic_order": "none"}, "notes_on_the_results": {"notes": ["Without the coupling, neither edge is a threefold level that lies clear of the other bands, so no split-off energy is given.", "Spins at the valence edge: the band's two branches lie within 1 meV of each other. At A the level is fourfold, or nearly, so no one linear coefficient describes it.", "Spins at the conduction edge: the band's two branches lie 45 meV apart. The edge is a valley away from the k-points at which time reversal makes them meet, so it has no linear coefficient."]}, "run_times": {"this_property": ["r²SCAN single point, 2 runs (16 atoms): 7 s (75 k-points) and 13 s (192 k-points) on 4 vCPUs (AMD EPYC).", "r²SCAN single point with band energies, 2 runs (16 atoms, 75 k-points): 7 s (bands at 12 k-points) and 18 s (bands at 59 k-points) on 4 vCPUs (AMD EPYC).", "r²SCAN+SOC single point with band energies (16 atoms, 75 k-points, with a search for the band edges over many further k-points): 27 s on 16 vCPUs (AMD EPYC).", "Together these used 10 vCPU-minutes."]}}